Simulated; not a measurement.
{"formula": "Ca3ZnGe5O14", "space_group": "P321", "property": "Seebeck coefficient against doping and temperature", "of": {"carriers": "electrons"}, "method": {"name": "Boltzmann equation at a constant relaxation time, on HSE06's bands with spin–orbit coupling, as our own script fitted them to its levels and r²SCAN's", "program": "The DFT code and BoltzTraP2 26.3.1", "known_error": "In our only tests with gaps over 1 eV in r²SCAN, on three oxides and TiCoSb, whose gaps reach 2.2 eV, it fell short of all 14 measured coefficients, typically by a third."}, "notes": ["BoltzTraP2 interpolated the bands from 102 k-points that symmetry leaves distinct, and misses further points near the edges by about 1 meV.", "Each mass is that of one parabolic band with as many electrons and the same conductivity or Seebeck coefficient.", "The values without an axis are for grains of all orientations side by side.", "While one sign of carrier conducts, the coefficient depends on how the relaxation time changes with energy, and not on its length. The second set of values has scattering in proportion to the density of states, which in doped crystals missed measurements by more, nearly always falling short, and sometimes had the wrong sign.", "The highest power factor is sought among the dopings of 10¹⁷ to 10²¹ per cm³ that give the coefficient the carriers' own sign, and leave the Fermi level within 0.5 eV of the gap.", "Doping only moves the Fermi level in the static crystal's bands, which is crude at 10²¹ per cm³. Phonon drag and polarons are left out, and whether the crystal can be so doped or so heated isn't calculated.", "The remaining notes are on the crystal's structure and ground state.", "The gap in r²SCAN is typically 20 to 30% too narrow, by our tests."], "caution": "Some of these results are doubtful; see the notes after them.", "values": {"net_doping_per_cm3": [1e+18, 1e+19, 1e+20, 1e+21], "seebeck_coefficient_microvolt_per_K": {"300 K": [-372, -185, -54, null], "600 K": [-462, -268, -103, null], "900 K": [-516, -320, -142, null]}, "seebeck_coefficient_with_scattering_by_density_of_states_microvolt_per_K": {"300 K": [-324, -144, -32, null], "600 K": [-413, -221, -67, null], "900 K": [-465, -270, -99, null]}, "seebeck_coefficient_by_axis_microvolt_per_K": {"a": {"300 K": [-372, -185, -54, null], "600 K": [-462, -268, -103, null], "900 K": [-516, -320, -142, null]}, "c": {"300 K": [-373, -185, -53, null], "600 K": [-462, -267, -102, null], "900 K": [-515, -319, -141, null]}}, "conductivity_over_relaxation_time_1e18_per_ohm_m_s": {"300 K": [0.071, 0.71, 6.6, null], "600 K": [0.069, 0.69, 6.5, null], "900 K": [0.067, 0.67, 6.4, null]}, "conductivity_over_relaxation_time_by_axis_1e18_per_ohm_m_s": {"a": {"300 K": [0.071, 0.7, 6.6, null], "600 K": [0.069, 0.68, 6.5, null], "900 K": [0.067, 0.66, 6.4, null]}, "c": {"300 K": [0.072, 0.71, 6.7, null], "600 K": [0.069, 0.69, 6.5, null], "900 K": [0.067, 0.67, 6.4, null]}}, "fermi_level_above_the_conduction_band_bottom_eV": {"300 K": [-0.04, 0.03, 0.19, null], "600 K": [-0.15, -0.02, 0.18, null], "900 K": [-0.27, -0.08, 0.16, null]}, "conductivity_mass_in_electron_masses": {"300 K": [0.4, 0.4, 0.42, null], "600 K": [0.41, 0.41, 0.43, null], "900 K": [0.42, 0.42, 0.44, null]}, "seebeck_mass_in_electron_masses": {"300 K": [0.39, 0.39, 0.39, null], "600 K": [0.39, 0.39, 0.4, null], "900 K": [0.4, 0.4, 0.41, null]}, "highest_power_factor_over_relaxation_time_1e10_W_per_m_K2_s": {"300 K": 2.6, "600 K": 7.1, "900 K": 13}, "doping_at_that_power_factor_per_cm3": {"300 K": 2e+19, "600 K": 6e+19, "900 K": 1e+20}, "seebeck_coefficient_at_that_power_factor_microvolt_per_K": {"300 K": -131, "600 K": -135, "900 K": -130}, "gap_of_these_bands_eV": 4.53}, "structure": {"cell": {"a": 8.013, "c": 5.071}, "sites": [["Ca", "3e", 0.4138, 0, 0], ["Zn", "1a", 0, 0, 0], ["Ge", "2d", "1/3", "2/3", 0.5229], ["Ge", "3f", 0.7598, 0, 0.5], ["O", "2d", "1/3", "2/3", 0.1864], ["O", "6g", 0.0845, 0.2318, 0.258], ["O", "6g", 0.1434, 0.6797, 0.6848]], "relaxed_in": "r²SCAN", "starting_structure": "a calculated one from the Alexandria database"}, "ground_state": {"method": "r²SCAN", "program": "dft", "energy_above_hull_meV_per_atom": 25, "magnetic_order": "none"}, "notes_on_the_results": {"notes": ["The bands are r²SCAN's, corrected by a fit to HSE06's own levels at 36 k-points. Near the edges the fit misses a point that is left out of it by about 2 meV, on average.", "The bands have a gap of 4.53 eV, against a gap of 3.26 eV in r²SCAN with spin–orbit coupling.", "Within 0.3 eV of their bottom, the conduction bands have minima at Γ (one valley).", "A null Seebeck coefficient at one doping is where the Fermi level would lie over 0.5 eV beyond the gap, which wasn't calculated."]}, "run_times": {"this_property": ["r²SCAN+SOC single point with band energies, 5 runs (23 atoms, 36 k-points): from 32 s (bands at 12 k-points) to 75 s (bands at 55 k-points) on 16 vCPUs (Intel Xeon), summing to 4.5 min.", "Gaussian-process model of a hybrid's correction to the bands, 3 runs: 1 to 3 s each on 4 vCPUs (AMD EPYC), summing to 5 s.", "HSE06+SOC single point with band energies, 4 runs (23 atoms, 16 k-points, light settings): from 2.8 min (bands at 6 k-points) to 5.9 min (bands at 9 k-points) on 32 vCPUs, summing to 18 min.", "BoltzTraP2, band interpolation and Boltzmann transport (23 atoms, 16 bands, 102 irreducible k-points): 6 s on 4 vCPUs (AMD EPYC).", "BoltzTraP2, band interpolation and search for valleys (23 atoms, 16 bands, 102 irreducible k-points): 3 s on 4 vCPUs (AMD EPYC).", "Together these used 11 vCPU-hours."]}}